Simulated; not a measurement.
{"formula": "SrLaY2Ru", "space_group": "P4/mmm", "property": "optical response and colour of a metal", "method": {"name": "r²SCAN", "program": "dft", "known_error": "In our tests on 21 metals, its reflectance near 633 nm missed the measured one by 4 percentage points in the median, but by 19 to 28 in copper, TiN and AuAl₂, and in an earlier test by 38 in VN."}, "notes": ["The spectrum is that of independent particles, without local fields or spin–orbit coupling. The free electrons' damping isn't calculated, but taken as 0.1 eV. The transitions between bands are smeared by 0.1 eV, and their lifetimes, which would smooth peaks and dips, are left out.", "A reflectance is a flat surface's at normal incidence, and the colour is that of its mirror reflection in daylight. They and ε are means over polarisations. The film is free-standing and has that mean ε, and the sunlight is AM1.5G. The sphere is far smaller than the wavelength, and a value for a range is a mean over photon energy. The dip is the lowest clear local minimum from 390 to 750 nm, and its place is only rough.", "r²SCAN misplaces the f levels of La, so the transitions from or to them are unreliable.", "The lowest plasmon is taken as the first energy at which ε₁ rises through zero with an ε₂ under 2, or under 5 if that zero is sharp. The strongest peak of energy loss can lie far higher. Over 8 eV ε₁ often grazes zero, so the plasmon can be many eV wide, and another zero could have counted. Its energy hasn't been tested against measurement."], "structure": {"cell": {"a": 5.574, "c": 5.578}, "sites": [["Sr", "1a", 0, 0, 0], ["La", "1c", 0.5, 0.5, 0], ["Y", "2e", 0, 0.5, 0.5], ["Ru", "1d", 0.5, 0.5, 0.5]], "relaxed_in": "r²SCAN", "starting_structure": "a calculated one from the Alexandria database"}, "values": {"unscreened_plasma_energy_of_free_electrons_eV": 2.57, "least_unscreened_plasma_energy_over_polarisations_eV": 2.34, "polarisation_of_plasmon_and_onset": "along c", "lowest_plasmon_eV": 10.46, "interband_onset_eV": null, "reflectance_percent": {"450 nm": 53, "550 nm": 46, "633 nm": 48, "650 nm": 49}, "permittivity_at_633_nm": {"ε1": -0.73, "ε2": 13}, "dip_in_reflectance": {"wavelength_nm": 580, "reflectance_percent": 43}, "interband_ε2": {"0.5 eV": 58, "0.75 eV": 38, "1 eV": 29, "1.25 eV": 22, "1.5 eV": 19, "2 eV": 12, "3 eV": 15, "5 eV": 2.9}, "plasmonic_quality_−ε1/ε2_at_633_nm": 0.06, "colour_CIELAB": {"L*": 74, "a*": 1, "b*": -7, "C*": 7}, "sunlight_absorbed_by_an_opaque_piece_percent": 45, "daylight_through_a_10_nm_film_percent": 30, "width_of_hyperbolic_range_eV": 0.0, "absorption_of_a_small_sphere_in_water_um2_per_um3": {"400 to 700 nm": 16, "700 to 1350 nm": 7.1}, "mean_interband_ε2_from_800_to_2500_nm": 31}, "ground_state": {"method": "r²SCAN", "program": "dft", "energy_above_hull_meV_per_atom": 88, "magnetic_order": "none"}, "notes_on_the_results": {"notes": ["The free electrons' plasma energy is 2.57 eV (2.3 across c and 3.0 along c). The plasmon is given for light polarised along c, where the crystal conducts best. That polarisation's ε₁ first rises through zero at 0.75 eV, but with an ε₂ of 45 that is too damped to count as a plasmon. The lowest zero that is sharp, or has little loss, is the plasmon at 10.46 eV.", "Up to 8 eV, the mean ε₂ of the transitions between bands has a local peak of 17 at 2.4 eV. For light polarised along c, the ε₂ of the transitions between bands is already over 1 at 0.3 eV, the lowest energy that is looked at, so no onset is given. A clear window, in which it stays under 1 just above the plasmon, is looked for only where the plasmon lies under 5 eV.", "Between 0.5 and 5 eV, a small sphere of it in water absorbs with its most prominent peak at 4.87 eV, where its cross-section for each volume is 131 μm² per μm³ and ε is −2.2 + 3.0i for the polarisation that absorbs most. The sphere's plasmon needs ε₁ near −3.5 and a small ε₂.", "From 2.38 eV to 2.76 eV, ε₁ is negative for one polarisation and positive for another, and that is the widest of several such stretches. But to count as hyperbolic it has to be larger in size than ε₂ in both, and no such range is 0.05 eV wide. Within that stretch it comes nearest at 2.46 eV, where ε is 1.7 + 14i across c and −2.7 + 22i along c."]}, "run_times": {"this_property": ["r²SCAN single point with independent-particle optics (5 atoms, 320 k-points, 80-point k-mesh for the optics, 110 bands, k·p interpolation between the k-points): 39 s on 4 vCPUs (AMD EPYC)."]}}